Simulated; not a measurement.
{"formula": "Y12Co6Ag", "space_group": "Im-3", "property": "magnetocrystalline anisotropy and orbital moments", "method": {"name": "r²SCAN with spin–orbit coupling, by second variation with a local stand-in for r²SCAN's exchange–correlation kernel in the spins' response", "program": "dft", "known_error": "We haven't tested its orbital moments against measurements."}, "notes": ["Orbital moments are means over a site's atoms, within atomic spheres, in second variation, and positive where parallel to the atom's spin.", "The finest k-mesh has 125 points, with 244 empty bands and a smearing of 0.1 eV.", "The remaining notes are on the crystal's structure and ground state.", "r²SCAN puts the magnetic metals Cr, Fe and Co too low in energy beside many of their compounds, so one that has been made can seem unstable, most of all where that element is among its competing phases.", "r²SCAN can give a metal moments that are too large, or that the real one lacks, and can choose the wrong order."], "values": {"anisotropy_constant_MJ_per_m3": null, "orbital_moments_μB": {"spins along a": {"Y": -0.004, "Co": 0.042, "Ag": -0.011}}}, "structure": {"cell": {"a": 9.703}, "sites": [["Y", "24g", 0, 0.1924, 0.3023], ["Co", "12e", 0.1113, 0, 0.5], ["Ag", "2a", 0, 0, 0]], "relaxed_in": "r²SCAN", "starting_structure": "a calculated one from the Alexandria database"}, "ground_state": {"method": "r²SCAN", "program": "dft", "energy_above_hull_meV_per_atom": 32, "magnetic_order": "ferrimagnetic"}, "notes_on_the_results": {"notes": ["Spin–orbit coupling is added to the collinear state by second variation. In r²SCAN the spin moments within atomic spheres are Y 0.14, Co −0.91, Ag 0.18 μB.", "The crystal and its order are cubic, so to second order in the coupling no direction is favoured. The fourth-order constant that is left isn't calculated. In a metal it is usually some hundredths of a MJ/m³, but can be much more where an atom has a large orbital moment."]}, "run_times": {"this_property": ["r²SCAN single point with force-theorem magnetic anisotropy (19 atoms, 5×5×5 k-mesh, spin-polarised): 86 s on 16 vCPUs (AMD EPYC)."]}}